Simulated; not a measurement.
{"formula": "La2GaSi2", "space_group": "C2/m", "property": "optical response and colour of a metal", "method": {"name": "r²SCAN", "program": "dft", "known_error": "In our tests on 21 metals, its reflectance near 633 nm missed the measured one by 4 percentage points in the median, but by 19 to 28 in copper, TiN and AuAl₂, and in an earlier test by 38 in VN."}, "notes": ["The spectrum is that of independent particles, without local fields or spin–orbit coupling. The free electrons' damping isn't calculated, but taken as 0.1 eV. The transitions between bands are smeared by 0.1 eV, and their lifetimes, which would smooth peaks and dips, are left out.", "A reflectance is a flat surface's at normal incidence, and the colour is that of its mirror reflection in daylight. They and ε are means over polarisations. The film is free-standing and has that mean ε, and the sunlight is AM1.5G. The sphere is far smaller than the wavelength, and a value for a range is a mean over photon energy.", "r²SCAN misplaces the f levels of La, so the transitions from or to them are unreliable.", "The lowest plasmon is taken as the first energy at which ε₁ rises through zero with an ε₂ under 2, or under 5 if that zero is sharp. The strongest peak of energy loss can lie far higher. Over 8 eV ε₁ often grazes zero, so the plasmon can be many eV wide, and another zero could have counted. Its energy hasn't been tested against measurement."], "values": {"unscreened_plasma_energy_of_free_electrons_eV": 2.38, "least_unscreened_plasma_energy_over_polarisations_eV": 2.2, "polarisation_of_plasmon_and_onset": "in the direction in which the crystal conducts best", "lowest_plasmon_eV": 13.39, "interband_onset_eV": null, "reflectance_percent": {"450 nm": 47, "550 nm": 47, "633 nm": 50, "650 nm": 49}, "permittivity_at_633_nm": {"ε1": 4.4, "ε2": 19}, "interband_ε2": {"0.5 eV": 48, "0.75 eV": 36, "1 eV": 29, "1.25 eV": 24, "1.5 eV": 19, "2 eV": 19, "3 eV": 14, "5 eV": 8.6}, "colour_CIELAB": {"L*": 75, "a*": 2, "b*": 1, "C*": 2}, "sunlight_absorbed_by_an_opaque_piece_percent": 48, "daylight_through_a_10_nm_film_percent": 27, "width_of_hyperbolic_range_eV": 0.0, "absorption_of_a_small_sphere_in_water_um2_per_um3": {"400 to 700 nm": 15, "700 to 1350 nm": 5.9}, "mean_interband_ε2_from_800_to_2500_nm": 30}, "structure": {"cell": {"a": 11.328, "b": 4.228, "c": 10.85, "beta": 110.58}, "sites": [["La", "4i", 0.0886, 0, 0.41], ["La", "4i", 0.2996, 0, 0.857], ["Ga", "4i", 0.4409, 0, 0.1924], ["Si", "4i", 0.0452, 0, 0.9184], ["Si", "4i", 0.3439, 0, 0.3582]], "relaxed_in": "r²SCAN", "starting_structure": "a guess, made by putting other elements into a known structure and scaling its cell"}, "ground_state": {"method": "r²SCAN", "program": "dft", "energy_above_hull_meV_per_atom": 36, "magnetic_order": "none"}, "notes_on_the_results": {"notes": ["The free electrons' plasma energy is 2.38 eV (2.6 at 34° from c, 2.4 along b and 2.2 at 55° from a). The plasmon is given for light polarised in the direction in which the crystal conducts best. That polarisation's ε₁ first rises through zero at 0.45 eV, but with an ε₂ of 53 that is too damped to count as a plasmon. The lowest zero that is sharp, or has little loss, is the plasmon at 13.39 eV.", "For light polarised in the direction in which the crystal conducts best, the ε₂ of the transitions between bands is already over 1 at 0.3 eV, the lowest energy that is looked at, so no onset is given. A clear window, in which it stays under 1 just above the plasmon, is looked for only where the plasmon lies under 5 eV.", "At 633 nm, depending on the polarisation, the reflectance runs from 47 to 53%, a contrast of 6 points.", "The absorption of a small sphere of it in water has no strong, clear peak between 0.5 and 5 eV, but rises to 59 μm² per μm³ by 5 eV. The sphere's plasmon needs ε₁ near −3.5 and a small ε₂.", "From 2.87 eV to 4.69 eV, ε₁ is negative for one polarisation and positive for another, and that is the widest of several such stretches. But to count as hyperbolic it has to be larger in size than ε₂ in both, and no such range is 0.05 eV wide. Within that stretch it comes nearest at 3.70 eV, where ε is −3.3 + 16i at 16° from c and 2.1 + 10i at 37° from a."]}, "run_times": {"this_property": ["r²SCAN single point with independent-particle optics (10 atoms, 240 k-points, 120-point k-mesh for the optics, 160 bands, k·p interpolation between the k-points): 4.5 min on 4 vCPUs (Intel Xeon)."]}}